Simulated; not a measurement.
{"formula": "UO2", "space_group": "Fm-3m", "property": "a calculation that gave no result", "of": "the elastic constants, and the bulk, shear and Young's moduli, in HSE06", "method": {"name": "small strains in HSE06, starting from the crystal as relaxed in HSE06+D3", "program": "dft", "in_general": "The crystal is relaxed in HSE06, with D3 dispersion if its ground state is in HSE06+D3 or has layers, chains or molecules, and strained slightly along each independent direction, in its magnetic order. Each cell's atoms are relaxed on a coarse k-mesh, and r²SCAN's change of stress on a fine one corrects for that, except in magnetic, correlated or nearly gapless insulators. The moduli are Hill's means at 0 K. The DFT code relaxes the crystal and each strained cell's atoms, and gives the stresses. Our own scripts combine them and fit the constants."}, "notes": ["Its times may leave out other runs that it had begun."], "structure": {"cell": {"a": 5.419}, "sites": [["U", "4a", 0, 0, 0], ["O", "8c", 0.25, 0.25, 0.25]], "relaxed_in": "HSE06+D3", "starting_structure": "a measured one from the Crystallography Open Database"}, "notes_on_the_results": {"notes": ["The electrons did not reach self-consistency."]}, "run_times": {"this_calculation": ["HSE06+D3 relaxation in a fixed cell for the elastic constants, 7 runs (6 atoms, 108 k-points, spin-polarised): from 2.3 min (1 step) to 12 min (4 steps) on 16 vCPUs, summing to 39 min.", "HSE06+D3 relaxation in a fixed cell for the elastic constants, with its SCF unconverged, 3 runs (6 atoms, 108 k-points, spin-polarised): 27 to 47 s each on 16 vCPUs, summing to 1.7 min.", "Together these used 11 vCPU-hours."]}}